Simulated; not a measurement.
{"material": "HfGe on 6H-SiC(0001)", "family": "contacts to silicon carbide", "design": {"semiconductor": "6H-SiC", "face": "(0001)", "contact": "HfGe"}, "name": "HfGe on 6H-SiC(0001)", "semiconductor": "6H-SiC", "semiconductor_face": "(0001)", "contact": "HfGe", "contact_structure": "FeB type", "contact_space_group": "Pnma", "spin": "none, so any magnetic order is left out", "terminating_element": null, "segregated_element": null, "method": "Periodic cells of alternating semiconductor and contact, each with two interfaces and its own orientation of the contact, which takes the strain. The learned potential PET-MAD chose each cell's endings and arrangement. Our DFT code then relaxed all but the semiconductor's middle in r²SCAN (PAW, 480 eV). A barrier joins r²SCAN's Fermi level to the bulk's HSE06 band edges through the electrostatic potential in that middle, with spin–orbit coupling in the valence edge. It is the named face's, and the interface energy is the mean of that face's and the opposite one's. The interface energy is against the bulk semiconductor and the strained contact, whose strain energy is the learned potential's, at the chemical potentials given, which are in the middle of any range that is left free, and against the pure element for any added atoms. That with no reservoir has each cell at the potentials that favour it least, of those that the two crystals allow. A relaxation has settled once its forces are under 0.12 eV/Å and the next step promises under 0.03 eV, or once they are under 0.35 eV/Å and two steps have gained under 0.03 eV.", "check_against_measurements": {"summary": "This method failed its comparison with measurements on such contacts. Against 8 published barriers of cleanly laid or reacted contacts on bare 6H-SiC, it was 0.39 eV off (root mean square), and 0.18 eV too high on average. Seven more, on oxygen-covered 3C-SiC, were 0.71 eV too low. Over all 15, the difference between two contacts was 0.51 eV off, which is worse than the 0.41 eV of predicting none, and had the right sign in only 12 of 23 pairs that differ by 0.2 eV or more. Most compounds, and interface energies, are unchecked. The calculated gaps are 0.11 to 0.14 eV under the measured ones in Hara's thesis (Kyoto University). So these values are this method's, and aren't known to be a real contact's.", "properties": {}}, "notes": ["on this polar face the barrier is rough, as the potential's slope in the semiconductor's middle is followed in a straight line to the face", "every interface is clean and at 0 K; the search lets the outer 3 to 4 Å of each crystal mix, which for a reactive metal can take up most or all of the contact, as that may be only 11 Å thick", "the search is short and can miss the lowest arrangement, and the barriers have no image lowering or band bending", "the k-mesh is shifted to leave out the zone's centre, so states at a band's very edge aren't sampled; a negative barrier means that the Fermi level lies in the band, and its size is rough", "VASP supplied the band edges' small steps from the k-mesh to the true extrema, and the spin–orbit shift", "the search could add or remove outer atoms, so the element that meets the contact needn't be the one that usually ends this face"], "electron_barrier_eV": 0.88, "hole_barrier_eV": 2.03, "hse06_band_gap_eV": 2.91, "interface_energy_J_per_m2": 1.94, "interface_energy_with_no_reservoir_J_per_m2": 2.4, "values_are": "means over the cells", "cells_without_a_result": 0, "barrier_standard_error_eV": 0.19, "barrier_standard_error_is": "from the 0.27 eV by which such a contact's cells usually scatter", "chemical_potentials_against_the_elements_eV": {"Si": -0.36, "C": -0.36, "Hf": -0.69, "Ge": -0.69}, "cells": [{"contact_face": "(100)", "contact_strains_percent": [4.9, -0.1], "area_angstrom2": 65.6, "formula": "C73Ge24Hf31Si72", "electron_barrier_eV": 0.77, "hole_barrier_eV": 2.14, "interface_energy_J_per_m2": 1.84, "rough_electron_barrier_at_the_opposite_face_eV": 0.72, "k_mesh": [6, 2, 1], "largest_force_eV_per_angstrom": 0.111, "relaxation_settled": true, "thickest_mixed_layer_angstrom": 0.0, "contact_atoms": 55, "contact_atoms_over_3.6_angstrom_from_the_semiconductors": 38, "structure_from_the_learned_potential": {"lattice_angstrom": [[0.0, 5.329, 0.0], [-12.307, 0.0, 0.0], [1.547, 2.605, 38.763]], "species": ["Ge", "Ge", "Ge", "Ge", "Ge", "Ge", "Hf", "Hf", "Hf", "Hf", "Hf", "Hf", "C", "C", "C", "C", "C", "C", "C", "C", "Si", "Si", "Si", "Si", "Si", "Si", "Si", "Si", "C", "C", "C", "C", "C", "C", "C", "C", "Si", "Si", "Si", "Si", "Si", "Si", "Si", "Si", "C", "C", "C", "C", "C", "C", "C", "C", "Si", "Si", "Si", "Si", "Si", "Si", "Si", "Si", "C", "C", "C", "C", "C", "C", "C", "C", "Si", "Si", "Si", "Si", "Si", "Si", "Si", "Si", "C", "C", "C", "C", "C", "C", "C", "C", "Si", "Si", "Si", "Si", "Si", "Si", "Si", "Si", "C", "C", "C", "C", "C", "C", "C", "C", "Si", "Si", "Si", "Si", "Si", "Si", "Si", "Si", "C", "C", "C", "C", "C", "C", "C", "C", "Si", "Si", "Si", "Si", "Si", "Si", "Si", "Si", "C", "C", "C", "C", "C", "C", "C", "C", "Si", "Si", "Si", "Si", "Si", "Si", "Si", "Si", "C", "C", "C", "C", "C", "C", "C", "C", "Si", "Si", "Si", "Si", "Si", "Si", "Si", "Si", "C", "Hf", "Hf", "Hf", "Hf", "Hf", "Ge", "Hf", "Hf", "Ge", "Ge", "Ge", "Ge", "Ge", "Hf", "Hf", "Hf", "Hf", "Hf", "Hf", "Ge", "Ge", "Ge", "Ge", "Ge", "Ge", "Hf", "Hf", "Hf", "Hf", "Hf", "Hf", "Ge", "Ge", "Ge", "Ge", "Ge", "Ge", "Hf", "Hf", "Hf", "Hf", "Hf", "Hf"], "cartesian_positions_angstrom": [[-1.169, 4.254, -14.24], [-4.994, 4.253, -14.238], [-3.078, 2.313, -13.906], [-9.237, 4.552, -13.677], [-11.419, 2.444, -13.54], [-7.048, 2.444, -13.538], [-3.08, 5.308, -12.411], [-6.767, 5.196, -12.382], [-11.708, 5.203, -12.381], [-9.235, 2.14, -12.074], [-1.371, 2.67, -11.972], [-4.787, 2.669, -11.972], [-3.078, 3.61, -10.493], [-1.527, 0.91, -10.492], [-4.631, 0.91, -10.491], [-10.702, 0.828, -10.426], [-7.76, 0.826, -10.425], [-12.306, 3.611, -10.42], [-6.157, 3.61, -10.422], [-9.229, 3.404, -10.261], [-6.246, 1.769, -9.796], [-12.217, 1.77, -9.796], [-3.078, 1.794, -9.794], [-4.631, 4.507, -9.772], [-1.526, 4.508, -9.772], [-10.722, 4.374, -9.749], [-7.74, 4.373, -9.747], [-9.231, 1.66, -9.568], [-6.156, 1.78, -7.905], [-12.307, 1.78, -7.905], [-3.078, 1.797, -7.911], [-4.607, 4.462, -7.89], [-1.549, 4.462, -7.89], [-10.772, 4.429, -7.855], [-7.689, 4.429, -7.853], [-9.231, 1.733, -7.75], [-4.62, 2.679, -7.262], [-1.536, 2.68, -7.262], [-12.306, 0.003, -7.242], [-6.156, 0.003, -7.241], [-3.078, 0.018, -7.243], [-10.78, 2.66, -7.207], [-7.682, 2.659, -7.206], [-9.231, 5.283, -7.18], [-9.231, -0.021, -5.313], [-10.776, 2.66, -5.331], [-6.153, 5.334, -5.352], [-7.686, 2.66, -5.331], [-3.078, 5.338, -5.358], [-4.615, 2.669, -5.368], [-0.003, 0.005, -5.353], [-1.541, 2.67, -5.368], [-10.777, 4.436, -4.706], [-0.008, 1.777, -4.715], [-7.685, 4.436, -4.706], [-9.231, 1.768, -4.711], [-4.614, 4.445, -4.723], [-6.147, 1.777, -4.715], [-1.54, 4.445, -4.723], [-3.077, 1.783, -4.724], [-10.768, 4.441, -2.831], [0.0, 1.776, -2.831], [-7.692, 4.441, -2.831], [-9.23, 1.776, -2.831], [-4.615, 4.441, -2.831], [-6.153, 1.776, -2.831], [-1.538, 4.441, -2.831], [-3.077, 1.776, -2.831], [0.0, 3.553, -2.204], [-1.538, 0.888, -2.204], [-9.23, 3.553, -2.204], [-10.768, 0.888, -2.204], [-6.153, 3.553, -2.204], [-7.692, 0.888, -2.204], [-3.077, 3.553, -2.204], [-4.615, 0.888, -2.204], [0.0, 3.553, -0.317], [-1.538, 0.888, -0.317], [-9.23, 3.553, -0.317], [-10.768, 0.888, -0.317], [-6.153, 3.553, -0.317], [-7.692, 0.888, -0.317], [-3.077, 3.553, -0.317], [-4.615, 0.888, -0.317], [-9.23, 0.0, 0.314], [-10.768, 2.664, 0.314], [-6.153, 5.329, 0.314], [-7.692, 2.664, 0.314], [-3.077, 5.329, 0.314], [-4.615, 2.664, 0.314], [0.0, 0.0, 0.314], [-1.538, 2.664, 0.314], [-9.23, 0.0, 2.206], [-10.768, 2.664, 2.206], [-6.153, 5.329, 2.206], [-7.692, 2.664, 2.206], [-3.077, 5.329, 2.206], [-4.615, 2.664, 2.206], [0.0, 0.0, 2.206], [-1.538, 2.664, 2.206], [0.0, 3.553, 2.831], [-1.538, 0.888, 2.831], [-9.23, 3.553, 2.831], [-10.768, 0.888, 2.831], [-6.153, 3.553, 2.831], [-7.692, 0.888, 2.831], [-3.077, 3.553, 2.831], [-4.615, 0.888, 2.831], [-0.001, 3.552, 4.725], [-1.538, 0.887, 4.735], [-9.231, 3.553, 4.719], [-10.775, 0.888, 4.726], [-6.151, 3.553, 4.719], [-7.691, 0.893, 4.72], [-3.075, 3.552, 4.725], [-4.608, 0.888, 4.726], [-10.768, 4.438, 5.344], [-0.004, 1.782, 5.357], [-7.691, 4.445, 5.331], [-9.237, 1.775, 5.338], [-4.614, 4.438, 5.344], [-6.146, 1.775, 5.338], [-1.538, 4.435, 5.356], [-3.072, 1.782, 5.357], [-7.692, 4.449, 7.219], [-9.241, 1.773, 7.231], [-6.142, 1.773, 7.231], [-4.618, 4.436, 7.239], [-10.766, 4.436, 7.239], [-1.538, 4.436, 7.259], [-3.072, 1.789, 7.266], [-0.006, 1.789, 7.266], [-7.692, 2.666, 7.805], [-6.152, 5.323, 7.854], [-9.232, 5.323, 7.854], [-12.299, 5.334, 7.853], [-3.084, 0.005, 7.852], [-10.767, 2.669, 7.884], [-4.616, 2.67, 7.884], [-1.539, 2.669, 7.926], [-7.694, 2.663, 9.667], [-12.295, 0.016, 9.727], [-3.091, 0.016, 9.726], [-6.154, 5.313, 9.761], [-9.233, 5.312, 9.762], [-10.757, 2.674, 9.812], [-4.629, 2.673, 9.813], [-1.54, 2.69, 9.897], [-6.212, 1.764, 10.314], [-9.174, 1.763, 10.315], [-7.693, 4.398, 10.339], [-1.54, 4.553, 10.395], [-4.593, 4.47, 10.42], [-10.791, 4.471, 10.421], [-3.121, 1.746, 10.447], [-12.262, 1.746, 10.448], [-1.54, 4.807, 12.201], [-4.896, 2.6, 12.451], [-10.484, 2.599, 12.453], [-6.25, 5.299, 12.471], [-9.129, 5.304, 12.474], [-1.537, 2.627, 12.53], [-7.685, 2.281, 12.958], [-12.081, 5.232, 13.427], [-3.302, 5.233, 13.427], [-3.376, 2.464, 14.554], [-12.003, 2.463, 14.556], [-5.634, 4.068, 14.882], [-9.752, 4.067, 14.883], [-1.538, 4.112, 15.245], [-5.577, 1.34, 15.725], [-9.8, 1.34, 15.724], [-1.538, 1.291, 16.106], [-3.642, 4.032, 16.944], [-7.689, 4.088, 16.748], [-11.739, 4.031, 16.944], [-3.701, 1.45, 17.789], [-7.689, 1.535, 17.468], [-11.678, 1.449, 17.788], [-5.707, 5.162, 18.367], [-9.67, 5.16, 18.366], [-1.536, 5.042, 18.494], [-5.75, 2.592, 19.253], [-9.629, 2.59, 19.255], [-1.537, 2.468, 19.304], [-3.645, 5.203, 20.266], [-7.688, 5.294, 20.251], [-11.731, 5.203, 20.266], [-3.694, 2.435, 21.122], [-7.686, 2.473, 21.212], [-11.682, 2.434, 21.122], [-5.702, 4.166, 21.78], [-9.675, 4.164, 21.778], [-1.535, 4.048, 21.723], [-5.707, 1.381, 22.835], [-9.667, 1.38, 22.835], [-1.535, 1.334, 22.556], [-3.645, 4.009, 23.551], [-7.688, 4.104, 23.663], [-11.729, 4.008, 23.549]]}, "structure_relaxed_in_r2scan": {"lattice_angstrom": [[0.0, 5.329, 0.0], [-12.307, 0.0, 0.0], [1.542, 2.67, 38.814]], "species": ["Ge", "Ge", "Ge", "Ge", "Ge", "Ge", "Hf", "Hf", "Hf", "Hf", "Hf", "Hf", "C", "C", "C", "C", "C", "C", "C", "C", "Si", "Si", "Si", "Si", "Si", "Si", "Si", "Si", "C", "C", "C", "C", "C", "C", "C", "C", "Si", "Si", "Si", "Si", "Si", "Si", "Si", "Si", "C", "C", "C", "C", "C", "C", "C", "C", "Si", "Si", "Si", "Si", "Si", "Si", "Si", "Si", "C", "C", "C", "C", "C", "C", "C", "C", "Si", "Si", "Si", "Si", "Si", "Si", "Si", "Si", "C", "C", "C", "C", "C", "C", "C", "C", "Si", "Si", "Si", "Si", "Si", "Si", "Si", "Si", "C", "C", "C", "C", "C", "C", "C", "C", "Si", "Si", "Si", "Si", "Si", "Si", "Si", "Si", "C", "C", "C", "C", "C", "C", "C", "C", "Si", "Si", "Si", "Si", "Si", "Si", "Si", "Si", "C", "C", "C", "C", "C", "C", "C", "C", "Si", "Si", "Si", "Si", "Si", "Si", "Si", "Si", "C", "C", "C", "C", "C", "C", "C", "C", "Si", "Si", "Si", "Si", "Si", "Si", "Si", "Si", "C", "Hf", "Hf", "Hf", "Hf", "Hf", "Ge", "Hf", "Hf", "Ge", "Ge", "Ge", "Ge", "Ge", "Hf", "Hf", "Hf", "Hf", "Hf", "Hf", "Ge", "Ge", "Ge", "Ge", "Ge", "Ge", "Hf", "Hf", "Hf", "Hf", "Hf", "Hf", "Ge", "Ge", "Ge", "Ge", "Ge", "Ge", "Hf", "Hf", "Hf", "Hf", "Hf", "Hf"], "cartesian_positions_angstrom": [[-1.087, 4.28, -14.254], [-5.07, 4.279, -14.253], [-3.079, 2.384, -13.892], [-9.233, 4.281, -14.028], [-11.398, 2.302, -13.596], [-7.066, 2.299, -13.596], [-3.078, 5.279, -12.442], [-7.04, 5.011, -12.478], [-11.424, 5.012, -12.477], [-9.231, 2.046, -12.098], [-1.332, 2.641, -11.981], [-4.823, 2.641, -11.98], [-3.078, 3.599, -10.485], [-1.544, 0.922, -10.456], [-4.61, 0.922, -10.456], [-10.706, 0.841, -10.427], [-7.755, 0.841, -10.427], [-12.286, 3.601, -10.415], [-6.175, 3.601, -10.415], [-9.231, 3.451, -10.285], [-6.242, 1.759, -9.799], [-12.22, 1.76, -9.8], [-3.078, 1.801, -9.788], [-4.638, 4.506, -9.795], [-1.516, 4.506, -9.796], [-10.721, 4.4, -9.742], [-7.741, 4.4, -9.742], [-9.231, 1.701, -9.604], [-6.158, 1.785, -7.896], [-12.304, 1.785, -7.897], [-3.077, 1.805, -7.893], [-4.609, 4.464, -7.896], [-1.545, 4.464, -7.897], [-10.77, 4.438, -7.844], [-7.692, 4.438, -7.844], [-9.231, 1.75, -7.772], [-4.619, 2.685, -7.266], [-1.536, 2.685, -7.266], [-12.308, 0.008, -7.248], [-6.154, 0.008, -7.248], [-3.077, 0.019, -7.257], [-10.778, 2.668, -7.216], [-7.683, 2.668, -7.216], [-9.231, 5.302, -7.191], [-9.23, -0.012, -5.314], [-10.774, 2.663, -5.331], [-6.15, 5.335, -5.349], [-7.686, 2.662, -5.33], [-3.077, 5.34, -5.357], [-4.616, 2.673, -5.361], [-0.003, 0.006, -5.349], [-1.538, 2.674, -5.362], [-10.775, 4.44, -4.711], [-0.007, 1.779, -4.718], [-7.686, 4.44, -4.711], [-9.23, 1.773, -4.712], [-4.613, 4.448, -4.725], [-6.147, 1.779, -4.718], [-1.54, 4.448, -4.725], [-3.077, 1.785, -4.728], [-10.768, 4.441, -2.831], [0.0, 1.776, -2.831], [-7.692, 4.441, -2.831], [-9.23, 1.776, -2.831], [-4.615, 4.441, -2.831], [-6.153, 1.776, -2.831], [-1.538, 4.441, -2.831], [-3.077, 1.776, -2.831], [0.0, 3.553, -2.204], [-1.538, 0.888, -2.204], [-9.23, 3.553, -2.204], [-10.768, 0.888, -2.204], [-6.153, 3.553, -2.204], [-7.692, 0.888, -2.204], [-3.077, 3.553, -2.204], [-4.615, 0.888, -2.204], [0.0, 3.553, -0.317], [-1.538, 0.888, -0.317], [-9.23, 3.553, -0.317], [-10.768, 0.888, -0.317], [-6.153, 3.553, -0.317], [-7.692, 0.888, -0.317], [-3.077, 3.553, -0.317], [-4.615, 0.888, -0.317], [-9.23, 0.0, 0.314], [-10.768, 2.664, 0.314], [-6.153, 5.329, 0.314], [-7.692, 2.664, 0.314], [-3.077, 5.329, 0.314], [-4.615, 2.664, 0.314], [0.0, 0.0, 0.314], [-1.538, 2.664, 0.314], [-9.23, 0.0, 2.206], [-10.768, 2.664, 2.206], [-6.153, 5.329, 2.206], [-7.692, 2.664, 2.206], [-3.077, 5.329, 2.206], [-4.615, 2.664, 2.206], [0.0, 0.0, 2.206], [-1.538, 2.664, 2.206], [0.0, 3.553, 2.831], [-1.538, 0.888, 2.831], [-9.23, 3.553, 2.831], [-10.768, 0.888, 2.831], [-6.153, 3.553, 2.831], [-7.692, 0.888, 2.831], [-3.077, 3.553, 2.831], [-4.615, 0.888, 2.831], [-0.002, 3.551, 4.72], [-1.538, 0.885, 4.731], [-9.231, 3.551, 4.713], [-10.776, 0.887, 4.72], [-6.152, 3.55, 4.713], [-7.692, 0.89, 4.714], [-3.075, 3.551, 4.72], [-4.608, 0.886, 4.72], [-10.768, 4.436, 5.344], [-0.004, 1.781, 5.36], [-7.692, 4.442, 5.333], [-9.237, 1.773, 5.338], [-4.615, 4.436, 5.344], [-6.146, 1.772, 5.338], [-1.538, 4.433, 5.359], [-3.072, 1.781, 5.36], [-7.692, 4.441, 7.212], [-9.238, 1.767, 7.222], [-6.144, 1.767, 7.222], [-4.618, 4.432, 7.23], [-10.765, 4.432, 7.23], [-1.538, 4.433, 7.255], [-3.073, 1.785, 7.261], [-0.004, 1.786, 7.261], [-7.691, 2.658, 7.813], [-6.153, 5.317, 7.856], [-9.23, 5.317, 7.856], [-12.296, 5.33, 7.863], [-3.086, -0.0, 7.863], [-10.762, 2.665, 7.888], [-4.62, 2.665, 7.888], [-1.538, 2.666, 7.93], [-7.691, 2.647, 9.668], [-12.29, 0.012, 9.724], [-3.092, 0.012, 9.724], [-6.156, 5.305, 9.75], [-9.226, 5.305, 9.75], [-10.743, 2.669, 9.795], [-4.639, 2.669, 9.795], [-1.538, 2.69, 9.9], [-6.215, 1.753, 10.336], [-9.167, 1.753, 10.336], [-7.691, 4.376, 10.36], [-1.538, 4.58, 10.413], [-4.592, 4.465, 10.449], [-10.79, 4.465, 10.449], [-3.13, 1.746, 10.44], [-12.252, 1.746, 10.44], [-1.538, 4.912, 12.206], [-4.843, 2.586, 12.412], [-10.539, 2.586, 12.412], [-6.266, 5.306, 12.455], [-9.116, 5.306, 12.455], [-1.538, 2.658, 12.521], [-7.691, 2.365, 13.017], [-12.087, 5.236, 13.454], [-3.295, 5.236, 13.454], [-3.378, 2.467, 14.536], [-12.004, 2.467, 14.536], [-5.572, 4.085, 14.857], [-9.81, 4.085, 14.857], [-1.537, 4.118, 15.257], [-5.558, 1.353, 15.725], [-9.823, 1.353, 15.724], [-1.537, 1.316, 16.099], [-3.625, 4.044, 16.965], [-7.69, 4.079, 16.656], [-11.756, 4.044, 16.965], [-3.664, 1.452, 17.791], [-7.69, 1.524, 17.465], [-11.717, 1.452, 17.791], [-5.719, 5.143, 18.332], [-9.661, 5.144, 18.332], [-1.537, 5.087, 18.502], [-5.726, 2.569, 19.246], [-9.655, 2.569, 19.245], [-1.537, 2.512, 19.315], [-3.668, 5.215, 20.247], [-7.69, 5.234, 20.211], [-11.712, 5.216, 20.246], [-3.67, 2.448, 21.126], [-7.69, 2.44, 21.172], [-11.71, 2.449, 21.126], [-5.679, 4.131, 21.764], [-9.701, 4.132, 21.763], [-1.537, 4.158, 21.706], [-5.69, 1.363, 22.79], [-9.69, 1.364, 22.789], [-1.536, 1.425, 22.611], [-3.606, 4.1, 23.551], [-7.69, 4.111, 23.636], [-11.773, 4.102, 23.551]]}}, {"contact_face": "(001)", "contact_strains_percent": [4.1, 1.2], "area_angstrom2": 57.4, "formula": "C63Ge21Hf24Si63", "electron_barrier_eV": 0.99, "hole_barrier_eV": 1.92, "interface_energy_J_per_m2": 2.04, "rough_electron_barrier_at_the_opposite_face_eV": 1.13, "k_mesh": [4, 4, 1], "largest_force_eV_per_angstrom": 0.051, "relaxation_settled": true, "thickest_mixed_layer_angstrom": 0.0, "contact_atoms": 45, "contact_atoms_over_3.6_angstrom_from_the_semiconductors": 32, "structure_from_the_learned_potential": {"lattice_angstrom": [[-1.538, 7.993, 0.0], [-6.153, -5.329, 0.0], [1.008, -0.887, 37.957]], "species": ["Hf", "Hf", "Ge", "Ge", "Ge", "Ge", "Hf", "Hf", "Hf", "Hf", "C", "C", "C", "C", "C", "C", "C", "Si", "Si", "Si", "Si", "Si", "Si", "Si", "C", "C", "C", "C", "C", "C", "C", "Si", "Si", "Si", "Si", "Si", "Si", "Si", "C", "C", "C", "C", "C", "C", "C", "Si", "Si", "Si", "Si", "Si", "Si", "Si", "C", "C", "C", "C", "C", "C", "C", "Si", "Si", "Si", "Si", "Si", "Si", "Si", "C", "C", "C", "C", "C", "C", "C", "Si", "Si", "Si", "Si", "Si", "Si", "Si", "C", "C", "C", "C", "C", "C", "C", "Si", "Si", "Si", "Si", "Si", "Si", "Si", "C", "C", "C", "C", "C", "C", "C", "Si", "Si", "Si", "Si", "Si", "Si", "Si", "C", "C", "C", "C", "C", "C", "C", "Si", "Si", "Si", "Si", "Si", "Si", "Si", "C", "C", "C", "C", "C", "C", "C", "Si", "Si", "Si", "Si", "Si", "Si", "Si", "Hf", "Hf", "Ge", "Hf", "Ge", "Ge", "Hf", "Ge", "Hf", "Hf", "Ge", "Ge", "Ge", "Hf", "Hf", "Hf", "Hf", "Ge", "Ge", "Ge", "Ge", "Hf", "Hf", "Hf", "Hf", "Ge", "Ge", "Ge", "Ge", "Hf", "Hf", "Hf", "Hf", "Ge", "Ge"], "cartesian_positions_angstrom": [[-6.502, 1.992, -14.395], [-5.548, -2.156, -14.236], [-1.713, 4.691, -14.107], [-1.013, 0.947, -14.093], [-4.274, 1.96, -12.957], [-2.224, 6.571, -12.527], [-4.431, 4.572, -12.39], [-2.991, -0.232, -12.152], [-1.748, 2.724, -12.038], [-6.089, 0.036, -11.925], [-1.588, 0.911, -10.478], [-3.058, -1.812, -10.429], [-6.258, -1.753, -10.43], [-6.068, 3.614, -10.411], [-3.105, 3.576, -10.403], [-4.606, 0.777, -10.358], [-1.466, 6.223, -10.356], [-6.113, -3.567, -9.882], [-1.497, -0.883, -9.799], [-6.099, 1.864, -9.783], [-3.134, 1.753, -9.745], [-4.627, -0.997, -9.741], [-4.617, 4.446, -9.687], [-1.594, 4.468, -9.688], [-6.161, -3.555, -7.93], [-1.537, -0.881, -7.898], [-6.138, 1.783, -7.878], [-3.083, 1.775, -7.864], [-4.626, -0.917, -7.857], [-4.604, 4.449, -7.821], [-1.55, 4.446, -7.827], [-6.151, -5.32, -7.262], [-3.08, -0.01, -7.247], [-1.533, 2.653, -7.245], [-6.151, 0.004, -7.238], [-4.632, -2.683, -7.231], [-4.611, 2.666, -7.218], [-3.078, 5.347, -7.211], [-4.624, -2.67, -5.342], [-6.152, 0.003, -5.347], [-3.078, -0.004, -5.353], [-4.614, 2.664, -5.335], [-0.001, 0.002, -5.36], [-1.538, 2.66, -5.351], [-3.077, 5.336, -5.331], [-6.156, -3.556, -4.717], [-1.536, 4.44, -4.72], [-4.616, -0.89, -4.72], [-6.156, 1.778, -4.719], [-1.537, -0.883, -4.718], [-3.076, 1.773, -4.719], [-4.618, 4.443, -4.715], [-6.153, -3.553, -2.831], [-1.538, 4.441, -2.831], [-4.615, -0.888, -2.831], [-6.153, 1.776, -2.831], [-1.538, -0.888, -2.831], [-3.077, 1.776, -2.831], [-4.615, 4.441, -2.831], [-1.538, 0.888, -2.204], [-3.077, 3.553, -2.204], [-6.153, -1.776, -2.204], [-1.538, 6.217, -2.204], [-3.077, -1.776, -2.204], [-4.615, 0.888, -2.204], [-6.153, 3.553, -2.204], [-1.538, 0.888, -0.317], [-3.077, 3.553, -0.317], [-6.153, -1.776, -0.317], [-1.538, 6.217, -0.317], [-3.077, -1.776, -0.317], [-4.615, 0.888, -0.317], [-6.153, 3.553, -0.317], [-4.615, -2.664, 0.314], [-6.153, 0.0, 0.314], [-3.077, 0.0, 0.314], [-4.615, 2.664, 0.314], [0.0, 0.0, 0.314], [-1.538, 2.664, 0.314], [-3.077, 5.329, 0.314], [-4.615, -2.664, 2.206], [-6.153, 0.0, 2.206], [-3.077, 0.0, 2.206], [-4.615, 2.664, 2.206], [0.0, 0.0, 2.206], [-1.538, 2.664, 2.206], [-3.077, 5.329, 2.206], [-1.538, 0.888, 2.831], [-3.077, 3.553, 2.831], [-6.153, -1.776, 2.831], [-1.538, 6.217, 2.831], [-3.077, -1.776, 2.831], [-4.615, 0.888, 2.831], [-6.153, 3.553, 2.831], [-1.539, 0.884, 4.724], [-3.074, 3.553, 4.719], [-6.156, -1.778, 4.723], [-1.539, 6.22, 4.723], [-3.072, -1.774, 4.728], [-4.621, 0.89, 4.719], [-6.148, 3.555, 4.722], [-6.152, -3.56, 5.343], [-1.541, 4.446, 5.346], [-4.617, -0.887, 5.338], [-6.159, 1.782, 5.35], [-1.532, -0.889, 5.364], [-3.082, 1.774, 5.336], [-4.607, 4.442, 5.349], [-4.617, -0.884, 7.222], [-3.087, 1.772, 7.22], [-6.151, -3.56, 7.233], [-1.542, 4.45, 7.238], [-4.604, 4.442, 7.246], [-6.163, 1.785, 7.247], [-1.526, -0.888, 7.28], [-1.544, 2.662, 7.822], [-4.615, -2.66, 7.836], [-3.082, 0.002, 7.854], [-6.15, 0.008, 7.856], [-4.62, 2.658, 7.864], [-3.074, 5.325, 7.906], [-7.68, 2.678, 7.92], [-1.557, 2.657, 9.681], [-4.613, -2.662, 9.717], [-6.141, 0.009, 9.749], [-3.082, 0.001, 9.749], [-4.63, 2.635, 9.761], [-3.074, 5.314, 9.84], [-7.667, 2.694, 9.874], [-3.074, 1.775, 10.361], [-4.61, -0.903, 10.364], [-4.678, 4.392, 10.374], [-1.48, 4.393, 10.382], [-1.552, -0.859, 10.402], [-6.168, -3.455, 10.406], [-6.123, 1.743, 10.52], [-3.097, 5.311, 12.358], [-0.163, 0.154, 12.575], [-2.67, 1.703, 12.728], [-6.615, -1.906, 12.813], [-3.96, -1.288, 12.818], [-5.459, 4.054, 12.947], [-5.287, 1.108, 13.353], [-1.585, 5.828, 14.557], [-3.231, 3.459, 14.813], [-2.394, -0.42, 14.809], [-0.804, 1.839, 14.94], [-4.397, 1.168, 15.9], [-3.639, -2.763, 15.768], [-5.885, -1.155, 15.938], [-6.616, 2.79, 15.89], [-1.881, 1.662, 17.395], [-2.551, 5.66, 17.283], [-3.317, -0.753, 17.529], [-4.135, 3.342, 17.509], [-6.81, -1.373, 18.466], [-7.582, 2.632, 18.431], [-5.331, 0.989, 18.538], [-4.563, -3.016, 18.6], [-2.394, -0.51, 20.052], [-3.172, 3.485, 20.01], [-0.912, 1.855, 20.109], [-1.67, 5.848, 20.086], [-4.382, 1.164, 21.021], [-3.582, -2.798, 21.092], [-5.872, -1.185, 21.256], [-6.668, 2.833, 21.232], [-1.895, 1.684, 22.599], [-2.604, 5.706, 22.635], [-3.301, -0.688, 23.033], [-4.076, 3.388, 22.771]]}, "structure_relaxed_in_r2scan": {"lattice_angstrom": [[-1.538, 7.993, 0.0], [-6.153, -5.329, 0.0], [1.045, -0.956, 37.974]], "species": ["Hf", "Hf", "Ge", "Ge", "Ge", "Ge", "Hf", "Hf", "Hf", "Hf", "C", "C", "C", "C", "C", "C", "C", "Si", "Si", "Si", "Si", "Si", "Si", "Si", "C", "C", "C", "C", "C", "C", "C", "Si", "Si", "Si", "Si", "Si", "Si", "Si", "C", "C", "C", "C", "C", "C", "C", "Si", "Si", "Si", "Si", "Si", "Si", "Si", "C", "C", "C", "C", "C", "C", "C", "Si", "Si", "Si", "Si", "Si", "Si", "Si", "C", "C", "C", "C", "C", "C", "C", "Si", "Si", "Si", "Si", "Si", "Si", "Si", "C", "C", "C", "C", "C", "C", "C", "Si", "Si", "Si", "Si", "Si", "Si", "Si", "C", "C", "C", "C", "C", "C", "C", "Si", "Si", "Si", "Si", "Si", "Si", "Si", "C", "C", "C", "C", "C", "C", "C", "Si", "Si", "Si", "Si", "Si", "Si", "Si", "C", "C", "C", "C", "C", "C", "C", "Si", "Si", "Si", "Si", "Si", "Si", "Si", "Hf", "Hf", "Ge", "Hf", "Ge", "Ge", "Hf", "Ge", "Hf", "Hf", "Ge", "Ge", "Ge", "Hf", "Hf", "Hf", "Hf", "Ge", "Ge", "Ge", "Ge", "Hf", "Hf", "Hf", "Hf", "Ge", "Ge", "Ge", "Ge", "Hf", "Hf", "Hf", "Hf", "Ge", "Ge"], "cartesian_positions_angstrom": [[-6.482, 2.1, -14.348], [-5.532, -2.112, -14.239], [-1.724, 4.713, -14.107], [-1.013, 0.984, -14.148], [-4.253, 2.007, -12.936], [-2.217, 6.56, -12.473], [-4.447, 4.633, -12.424], [-2.992, -0.267, -12.245], [-1.737, 2.689, -12.033], [-6.069, -0.01, -11.891], [-1.588, 0.909, -10.468], [-3.056, -1.803, -10.418], [-6.246, -1.766, -10.43], [-6.079, 3.61, -10.429], [-3.101, 3.567, -10.396], [-4.61, 0.779, -10.36], [-1.479, 6.22, -10.354], [-6.116, -3.583, -9.868], [-1.516, -0.88, -9.8], [-6.105, 1.867, -9.791], [-3.127, 1.747, -9.751], [-4.612, -0.99, -9.734], [-4.623, 4.443, -9.704], [-1.595, 4.455, -9.691], [-6.162, -3.555, -7.921], [-1.534, -0.882, -7.893], [-6.139, 1.782, -7.882], [-3.085, 1.773, -7.866], [-4.626, -0.918, -7.856], [-4.602, 4.449, -7.831], [-1.545, 4.446, -7.829], [-6.151, -5.322, -7.263], [-3.078, -0.01, -7.248], [-1.534, 2.652, -7.246], [-6.149, 0.005, -7.24], [-4.628, -2.685, -7.232], [-4.612, 2.668, -7.225], [-3.079, 5.344, -7.218], [-4.621, -2.672, -5.34], [-6.15, 0.003, -5.346], [-3.077, -0.005, -5.351], [-4.612, 2.664, -5.337], [0.002, 0.001, -5.358], [-1.537, 2.66, -5.349], [-3.075, 5.336, -5.332], [-6.155, -3.556, -4.718], [-1.536, 4.44, -4.72], [-4.616, -0.891, -4.72], [-6.154, 1.778, -4.72], [-1.536, -0.884, -4.718], [-3.075, 1.773, -4.72], [-4.615, 4.441, -4.716], [-6.153, -3.553, -2.831], [-1.538, 4.441, -2.831], [-4.615, -0.888, -2.831], [-6.153, 1.776, -2.831], [-1.538, -0.888, -2.831], [-3.077, 1.776, -2.831], [-4.615, 4.441, -2.831], [-1.538, 0.888, -2.204], [-3.077, 3.553, -2.204], [-6.153, -1.776, -2.204], [-1.538, 6.217, -2.204], [-3.077, -1.776, -2.204], [-4.615, 0.888, -2.204], [-6.153, 3.553, -2.204], [-1.538, 0.888, -0.317], [-3.077, 3.553, -0.317], [-6.153, -1.776, -0.317], [-1.538, 6.217, -0.317], [-3.077, -1.776, -0.317], [-4.615, 0.888, -0.317], [-6.153, 3.553, -0.317], [-4.615, -2.664, 0.314], [-6.153, 0.0, 0.314], [-3.077, 0.0, 0.314], [-4.615, 2.664, 0.314], [0.0, 0.0, 0.314], [-1.538, 2.664, 0.314], [-3.077, 5.329, 0.314], [-4.615, -2.664, 2.206], [-6.153, 0.0, 2.206], [-3.077, 0.0, 2.206], [-4.615, 2.664, 2.206], [0.0, 0.0, 2.206], [-1.538, 2.664, 2.206], [-3.077, 5.329, 2.206], [-1.538, 0.888, 2.831], [-3.077, 3.553, 2.831], [-6.153, -1.776, 2.831], [-1.538, 6.217, 2.831], [-3.077, -1.776, 2.831], [-4.615, 0.888, 2.831], [-6.153, 3.553, 2.831], [-1.543, 0.882, 4.721], [-3.076, 3.55, 4.717], [-6.158, -1.779, 4.721], [-1.542, 6.218, 4.721], [-3.075, -1.777, 4.724], [-4.624, 0.887, 4.716], [-6.152, 3.551, 4.72], [-6.156, -3.561, 5.341], [-1.542, 4.443, 5.347], [-4.618, -0.89, 5.34], [-6.161, 1.776, 5.352], [-1.536, -0.891, 5.36], [-3.086, 1.771, 5.336], [-4.611, 4.438, 5.346], [-4.617, -0.892, 7.222], [-3.093, 1.766, 7.215], [-6.16, -3.563, 7.224], [-1.545, 4.444, 7.24], [-4.611, 4.433, 7.238], [-6.168, 1.774, 7.25], [-1.531, -0.893, 7.271], [-1.553, 2.654, 7.826], [-4.622, -2.671, 7.836], [-3.083, -0.005, 7.86], [-6.149, -0.006, 7.868], [-4.627, 2.65, 7.868], [-3.082, 5.32, 7.897], [-7.687, 2.676, 7.912], [-1.58, 2.641, 9.68], [-4.622, -2.674, 9.703], [-6.134, -0.022, 9.762], [-3.085, -0.004, 9.752], [-4.642, 2.628, 9.764], [-3.089, 5.312, 9.834], [-7.674, 2.695, 9.866], [-3.093, 1.764, 10.373], [-4.59, -0.932, 10.384], [-4.699, 4.384, 10.366], [-1.493, 4.379, 10.378], [-1.554, -0.852, 10.422], [-6.18, -3.443, 10.431], [-6.14, 1.724, 10.529], [-3.104, 5.319, 12.341], [-0.175, 0.166, 12.637], [-2.645, 1.636, 12.754], [-6.652, -1.86, 12.809], [-4.024, -1.282, 12.844], [-5.439, 4.087, 12.969], [-5.292, 1.196, 13.365], [-1.608, 5.877, 14.568], [-3.207, 3.496, 14.819], [-2.426, -0.388, 14.805], [-0.812, 1.887, 14.931], [-4.403, 1.212, 15.879], [-3.61, -2.74, 15.8], [-5.848, -1.13, 15.935], [-6.604, 2.858, 15.861], [-1.852, 1.682, 17.423], [-2.535, 5.683, 17.329], [-3.28, -0.695, 17.576], [-4.084, 3.362, 17.546], [-6.77, -1.341, 18.472], [-7.544, 2.662, 18.423], [-5.326, 1.011, 18.534], [-4.548, -2.988, 18.584], [-2.337, -0.491, 20.092], [-3.088, 3.527, 20.046], [-0.867, 1.881, 20.103], [-1.637, 5.876, 20.106], [-4.357, 1.198, 21.02], [-3.56, -2.783, 21.089], [-5.83, -1.151, 21.263], [-6.623, 2.861, 21.196], [-1.844, 1.653, 22.58], [-2.618, 5.697, 22.635], [-3.301, -0.693, 23.032], [-4.022, 3.353, 22.804]]}}], "notes_on_the_results": {"notes": ["the search could add or remove atoms at the chemical potentials given, as if from a reservoir, and the interface energy includes what that gained; had the two crystals been their only source, with pure elements left over, the same cells would give 2.40 J/m², or less if those elements reacted in turn"]}, "run_times": ["structure search with the learned potential PET-MAD, 2 runs (171 to 200 atoms): 822 to 971 s each on 16 vCPUs (AMD EPYC).", "r²SCAN relaxation in our DFT code, 2 runs (171 to 200 atoms): 151 to 1,120 s each on 16 vCPUs (AMD EPYC, Intel Xeon).", "r²SCAN single point in our DFT code (200 atoms): 1,370 s on 16 vCPUs (AMD EPYC).", "r²SCAN single point in our DFT code (171 atoms): 167 s on 16 vCPUs (AMD EPYC)."]}